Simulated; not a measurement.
{"formula": "Sr7Mn4O15", "space_group": "P2_1/c", "property": "altermagnetism and spin splitting", "method": {"name": "r²SCAN+U (U = 1.7 eV on Mn)", "program": "dft", "known_error": "Its classing of a given order agreed with a second analysis for all 137 antiferromagnets in our tests, so it is as sure as the calculated order and structure."}, "notes": ["The remaining notes are on the crystal's structure and ground state.", "In our tests on oxides, the gap in r²SCAN with a U missed measured ones by 0.5 eV on average, and was about as often too wide as too narrow.", "r²SCAN+U can choose the wrong magnetic order, or give one to a crystal that really has none."], "structure": {"cell": {"a": 6.821, "b": 9.629, "c": 10.378, "beta": 91.85}, "sites": [["Sr", "2a", 0, 0, 0], ["Sr", "4e", 0.1493, 0.1497, 0.303], ["Sr", "4e", 0.3223, 0.0026, 0.6677], ["Sr", "4e", 0.4982, 0.6859, 0.4655], ["Mn", "4e", 0.0758, 0.666, 0.9259], ["Mn", "4e", 0.2784, 0.6693, 0.7212], ["O", "2c", 0, 0, 0.5], ["O", "4e", 0.007, 0.6008, 0.7537], ["O", "4e", 0.1629, 0.245, 0.5479], ["O", "4e", 0.1784, 0.6754, 0.3377], ["O", "4e", 0.1831, 0.7246, 0.083], ["O", "4e", 0.3372, 0.5818, 0.8842], ["O", "4e", 0.3396, 0.5185, 0.6237], ["O", "4e", 0.476, 0.2473, 0.7879]], "relaxed_in": "r²SCAN+U (U = 1.7 eV on Mn)", "starting_structure": "a calculated one from the Materials Project"}, "values": {"is_altermagnet": false, "largest_spin_moment_within_a_sphere_μB": 2.49, "best_other_order_less_best_altermagnet_meV_per_magnetic_atom": -6.0}, "ground_state": {"method": "r²SCAN+U", "program": "dft", "energy_above_hull_meV_per_atom": 0, "magnetic_order": "antiferromagnetic"}, "notes_on_the_results": {"notes": ["In the calculated order, spins are opposed in all of the Mn1–Mn2 pairs at 2.57 Å and in all at 3.68 Å. An element's sites are numbered as they come in the structure. The real crystal's pattern can be another.", "It isn't an altermagnet, since an inversion takes one spin's atoms to the other's, which makes the two spins' bands the same at every k-point. Of the orders that were searched, the best altermagnet lies 6 meV per Mn higher. That compares the best order of each sort on the structure and k-points of the search's rougher runs, and so leaves out what each gains by relaxing."]}}